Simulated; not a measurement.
{"formula": "CaMgP2O7", "space_group": "P-1", "property": "point defect", "of": {"defect": "Mg on Ca's site"}, "method": {"name": "HSE06 supercell at one k-point, with the atoms held where r²SCAN left them after a search in PBEsol, and corrected for its size", "program": "VASP 6.6.1, with our DFT code for the band gap and the permittivities, and pydefect 0.10.1 for the correction", "known_error": "This sort of defect wasn't checked systematically, but donors' levels deeper than 0.1 eV were 0.3 eV from measured ones on average, and anion vacancies' 0.5 eV; it binds localised holes less deeply than our study in r²SCAN, by up to 2 eV in the widest gaps."}, "notes": ["Charges from +2 to −2 were calculated, in a supercell of 88 atoms whose images lie 9.5 Å apart. There, at one mean-value k-point, away from Γ, VASP relaxed 16 defect structures with PBEsol, and then, with r²SCAN, the best at each charge that the defect held. A relaxation stops, often at its first step in the second functional, once it is predicted to gain under 4 meV more in the first or 8 meV in the second, and that gain is counted. One that runs out of steps may have up to 50 meV left. The size correction (after Kumagai and Oba) uses a static permittivity of 6.8 to 10.7 by axis.", "An electron that might trap itself beside it wasn't sought.", "The remaining notes are on the crystal's structure and ground state.", "The gap in r²SCAN is typically 20 to 30% too narrow, by our tests."], "caution": "Some of these results are doubtful; see the notes after them.", "values": {"stable_charges": null, "transition_levels": null}, "structure": {"cell": {"a": 6.437, "b": 6.531, "c": 6.622, "alpha": 66.14, "beta": 87.03, "gamma": 82.52}, "sites": [["Ca", "2i", 0.14, 0.2313, 0.3203], ["Mg", "2i", 0.3512, 0.4017, 0.7251], ["P", "2i", 0.142, 0.7307, 0.2493], ["P", "2i", 0.3709, 0.8615, 0.8276], ["O", "2i", 0.029, 0.3949, 0.7828], ["O", "2i", 0.066, 0.8838, 0.3631], ["O", "2i", 0.2195, 0.8947, 0.0169], ["O", "2i", 0.2716, 0.7066, 0.7534], ["O", "2i", 0.3283, 0.5542, 0.3646], ["O", "2i", 0.3743, 0.1023, 0.6575], ["O", "2i", 0.4158, 0.244, 0.063]], "relaxed_in": "r²SCAN", "starting_structure": "a guess, made by putting other elements into another crystal's structure, and relaxing or resizing it with learned potentials"}, "ground_state": {"method": "r²SCAN", "program": "our DFT code", "energy_above_hull_meV_per_atom": 0, "magnetic_order": "none"}, "notes_on_the_results": {"notes": ["VASP then ran HSE06 on two of the defect's structures and on the perfect cell, with the atoms held. Those are the states that were stable in r²SCAN or might become so, and the hybrid hasn't tested any other charge. The valence-band top is the perfect cell's highest level, moved by r²SCAN's step from its k-point to the true top, and the gap of 7.2 eV is HSE06's by our DFT code.", "Its levels in HSE06 aren't settled, since the study in r²SCAN, with self-interaction taken out, traps a hole on it, and the hybrid binds it less than that study does, and by under 0.6 eV if at all, on a structure from that study.", "Counting from the valence-band top, the study from r²SCAN's energies, in the same gap, has (+1/0) at 1.31 eV. That study's energy at a charge of +1 isn't plain r²SCAN's, whose self-interaction tends to spread a carrier. The trapped hole's energy is taken from its orbital, as calculated in the same structure without that carrier.", "These further numbers aren't settled. By HSE06's own states, at +1 and 0, (+1/0) lies 0.28 eV above the valence-band top."]}, "run_times": {"this_property": ["Our DFT code, r²SCAN single point (22 atoms, 48 k-points): 14 s on 4 vCPUs (AMD EPYC).", "Our DFT code, HSE06 single point with band energies (22 atoms, 3×3×3 k-mesh, bands at 1 k-point): 82 s on 16 vCPUs (AMD EPYC).", "Our DFT code, r²SCAN single point with band energies (22 atoms, 80 k-points, bands at 4 k-points): 12 s on 16 vCPUs (AMD EPYC).", "Our DFT code, r²SCAN DFPT Γ-point phonons, permittivity and Born charges with their ground state (22 atoms, 48 k-points, further k-points of its own for the field's response): 58 s on 16 vCPUs (AMD EPYC).", "pydefect, finite-size charge corrections, 23 runs: 2 to 10 s each on 4 vCPUs (AMD EPYC), summing to 72 s.", "Its runs, timed or not, include those on the perfect crystal, and the semilocal search for the defect's structures."]}}